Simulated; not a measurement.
{"series": "Guests in W₂C, on the W site", "what_changes": "the guest", "about": "These values are gathered from the members' own records, and the series may have further members that aren't given here. A pair of members is compared in the methods that have both. The methods disagree on it if two put it in opposite orders, each by more than any stated margin, and it's otherwise too close to tell if one is within that margin. Signs are counted likewise. A percentage is null where the mean size is within the margin. Agreement between methods doesn't show that they're right.", "quantities": [{"quantity": "the solution energy from the guest's element, with the replaced atom going to its own pure element, in eV", "methods_and_checks": ["Calculated in the DFT code at 0 K, at r²SCAN's structures, which began from a learned potential's search. The other methods are single points. These solution energies haven't been checked against measurements."], "members": [{"member": "Li", "r²SCAN": -0.26, "PBEsol": 0.1, "RPBE": -0.13, "optB86b-vdW": -0.02}, {"member": "Be", "r²SCAN": 0.71, "PBEsol": 0.88, "RPBE": 0.72, "optB86b-vdW": 0.79}, {"member": "Na", "r²SCAN": 1.58, "PBEsol": 2.07, "RPBE": 1.92, "optB86b-vdW": 1.85}, {"member": "Mg", "r²SCAN": -0.01, "PBEsol": 0.32, "RPBE": 0.2, "optB86b-vdW": 0.19}, {"member": "Al", "r²SCAN": 0.09, "PBEsol": 0.26, "RPBE": 0.21, "optB86b-vdW": 0.22}, {"member": "Si", "r²SCAN": 1.94, "PBEsol": 1.76, "RPBE": 1.89, "optB86b-vdW": 1.88}, {"member": "K", "r²SCAN": 5.27, "PBEsol": 5.44, "RPBE": 5.56, "optB86b-vdW": 5.13}, {"member": "Ca", "r²SCAN": 1.02, "PBEsol": 1.2, "RPBE": 1.29, "optB86b-vdW": 0.97}, {"member": "Sc", "r²SCAN": -1.69, "PBEsol": -1.46, "RPBE": -1.4, "optB86b-vdW": -1.56}, {"member": "Ti", "r²SCAN": -2.04, "PBEsol": -1.84, "RPBE": -1.81, "optB86b-vdW": -1.87}, {"member": "V", "r²SCAN": -1.17, "PBEsol": -1.0, "RPBE": -1.03, "optB86b-vdW": -1.02}, {"member": "Cr", "r²SCAN": -0.06, "PBEsol": 0.08, "RPBE": -0.04, "optB86b-vdW": 0.04}, {"member": "Mn", "r²SCAN": -0.22, "PBEsol": 0.22, "RPBE": -0.02, "optB86b-vdW": 0.12}, {"member": "Fe", "r²SCAN": 0.48, "PBEsol": 0.59, "RPBE": 0.46, "optB86b-vdW": 0.53}, {"member": "Co", "r²SCAN": 0.75, "PBEsol": 0.76, "RPBE": 0.67, "optB86b-vdW": 0.71}, {"member": "Ni", "r²SCAN": 0.58, "PBEsol": 0.7, "RPBE": 0.57, "optB86b-vdW": 0.63}, {"member": "Cu", "r²SCAN": 1.08, "PBEsol": 1.3, "RPBE": 1.15, "optB86b-vdW": 1.22}, {"member": "Zn", "r²SCAN": 1.14, "PBEsol": 1.37, "RPBE": 1.28, "optB86b-vdW": 1.31}, {"member": "Ga", "r²SCAN": 1.62, "PBEsol": 1.69, "RPBE": 1.69, "optB86b-vdW": 1.71}, {"member": "Ge", "r²SCAN": 3.05, "PBEsol": 2.82, "RPBE": 2.89, "optB86b-vdW": 2.87}, {"member": "Y", "r²SCAN": 0.1, "PBEsol": 0.24, "RPBE": 0.24, "optB86b-vdW": 0.09}, {"member": "Zr", "r²SCAN": -1.37, "PBEsol": -1.22, "RPBE": -1.22, "optB86b-vdW": -1.28}, {"member": "Nb", "r²SCAN": -1.13, "PBEsol": -0.99, "RPBE": -1.02, "optB86b-vdW": -1.01}, {"member": "Mo", "r²SCAN": -0.24, "PBEsol": -0.2, "RPBE": -0.23, "optB86b-vdW": -0.21}, {"member": "Ru", "r²SCAN": 0.56, "PBEsol": 0.68, "RPBE": 0.57, "optB86b-vdW": 0.65}, {"member": "Rh", "r²SCAN": 0.58, "PBEsol": 0.72, "RPBE": 0.6, "optB86b-vdW": 0.68}, {"member": "Pd", "r²SCAN": 1.08, "PBEsol": 1.19, "RPBE": 1.1, "optB86b-vdW": 1.15}, {"member": "Ag", "r²SCAN": 2.43, "PBEsol": 2.51, "RPBE": 2.47, "optB86b-vdW": 2.46}, {"member": "Cd", "r²SCAN": 2.54, "PBEsol": 2.7, "RPBE": 2.71, "optB86b-vdW": 2.64}, {"member": "In", "r²SCAN": 2.65, "PBEsol": 2.83, "RPBE": 2.89, "optB86b-vdW": 2.84}, {"member": "Sn", "r²SCAN": 3.34, "PBEsol": 3.37, "RPBE": 3.39, "optB86b-vdW": 3.41}, {"member": "Sb", "r²SCAN": 4.54, "PBEsol": 4.33, "RPBE": 4.37, "optB86b-vdW": 4.39}, {"member": "La", "r²SCAN": 3.19, "PBEsol": 3.17, "RPBE": 3.04, "optB86b-vdW": 2.98}, {"member": "Hf", "r²SCAN": -1.56, "PBEsol": -1.37, "RPBE": -1.32, "optB86b-vdW": -1.41}, {"member": "Ta", "r²SCAN": -1.18, "PBEsol": -1.03, "RPBE": -1.04, "optB86b-vdW": -1.04}, {"member": "Re", "r²SCAN": 0.48, "PBEsol": 0.53, "RPBE": 0.5, "optB86b-vdW": 0.53}, {"member": "Os", "r²SCAN": 1.12, "PBEsol": 1.19, "RPBE": 1.1, "optB86b-vdW": 1.15}, {"member": "Ir", "r²SCAN": 1.12, "PBEsol": 1.24, "RPBE": 1.12, "optB86b-vdW": 1.18}, {"member": "Pt", "r²SCAN": 1.32, "PBEsol": 1.46, "RPBE": 1.34, "optB86b-vdW": 1.39}, {"member": "Au", "r²SCAN": 2.64, "PBEsol": 2.71, "RPBE": 2.63, "optB86b-vdW": 2.64}, {"member": "Bi", "r²SCAN": 5.77, "PBEsol": 5.55, "RPBE": 5.51, "optB86b-vdW": 5.49}], "agreement": {"margin": 0.05, "PBEsol against r²SCAN": {"on_each_member's_sign": {"agree": 37, "disagree": 3, "too_close_to_tell": 1}, "on_each_pair's_order": {"agree": 784, "disagree": 4, "too_close_to_tell": 32}, "mean_difference": 0.123, "mean_absolute_difference_as_percent_of_the_mean_size": 10.6, "mean_absolute_difference_in_changes_between_members_as_percent_of_their_mean_size": 7.8}, "RPBE against r²SCAN": {"on_each_member's_sign": {"agree": 38, "disagree": 0, "too_close_to_tell": 3}, "on_each_pair's_order": {"agree": 784, "disagree": 5, "too_close_to_tell": 31}, "mean_difference": 0.0727, "mean_absolute_difference_as_percent_of_the_mean_size": 7.6, "mean_absolute_difference_in_changes_between_members_as_percent_of_their_mean_size": 7.6}, "optB86b-vdW against r²SCAN": {"on_each_member's_sign": {"agree": 37, "disagree": 1, "too_close_to_tell": 3}, "on_each_pair's_order": {"agree": 788, "disagree": 2, "too_close_to_tell": 30}, "mean_difference": 0.0629, "mean_absolute_difference_as_percent_of_the_mean_size": 7.6, "mean_absolute_difference_in_changes_between_members_as_percent_of_their_mean_size": 6.8}}}, {"quantity": "the migration barrier of the guest and a vacancy as a pair, along the easiest direction, in eV", "methods_and_checks": ["Calculated in the DFT code at 0 K, at r²SCAN's structures, which began from a learned potential's search. The other methods are single points. In compounds, activation energies were on average 51% off the measured ones, and 9 of 10 were too high. That misses our mark for the values."], "members": [{"member": "Li", "r²SCAN": 3.21, "PBEsol": 3.18, "RPBE": 3.15, "optB86b-vdW": 3.07}, {"member": "Be", "r²SCAN": 2.54, "PBEsol": 2.52, "RPBE": 2.44, "optB86b-vdW": 2.4}, {"member": "Na", "r²SCAN": 3.58, "PBEsol": 3.71, "RPBE": 3.54, "optB86b-vdW": 3.51}, {"member": "Mg", "r²SCAN": 3.19, "PBEsol": 3.23, "RPBE": 3.19, "optB86b-vdW": 3.09}, {"member": "Al", "r²SCAN": 2.73, "PBEsol": 2.75, "RPBE": 2.69, "optB86b-vdW": 2.64}, {"member": "Si", "r²SCAN": 2.86, "PBEsol": 2.88, "RPBE": 2.71, "optB86b-vdW": 2.75}, {"member": "K", "r²SCAN": 4.63, "PBEsol": 4.78, "RPBE": 4.42, "optB86b-vdW": 4.55}, {"member": "Ca", "r²SCAN": 3.56, "PBEsol": 3.67, "RPBE": 3.42, "optB86b-vdW": 3.51}, {"member": "Sc", "r²SCAN": 3.2, "PBEsol": 3.27, "RPBE": 3.14, "optB86b-vdW": 3.1}, {"member": "Ti", "r²SCAN": 3.06, "PBEsol": 3.07, "RPBE": 3.03, "optB86b-vdW": 2.96}, {"member": "V", "r²SCAN": 2.56, "PBEsol": 2.61, "RPBE": 2.55, "optB86b-vdW": 2.52}, {"member": "Cr", "r²SCAN": 2.69, "PBEsol": 2.51, "RPBE": 2.5, "optB86b-vdW": 2.42}, {"member": "Mn", "note": "Its own record lists a doubt.", "r²SCAN": 2.74, "PBEsol": 2.64, "RPBE": 2.63, "optB86b-vdW": 2.56}, {"member": "Fe", "r²SCAN": 2.65, "PBEsol": 2.81, "RPBE": 2.66, "optB86b-vdW": 2.63}, {"member": "Co", "note": "Its own record lists a doubt.", "r²SCAN": 2.77, "PBEsol": 2.89, "RPBE": 2.81, "optB86b-vdW": 2.75}, {"member": "Ni", "r²SCAN": 2.8, "PBEsol": 2.8, "RPBE": 2.76, "optB86b-vdW": 2.68}, {"member": "Cu", "r²SCAN": 2.79, "PBEsol": 2.78, "RPBE": 2.76, "optB86b-vdW": 2.68}, {"member": "Zn", "r²SCAN": 2.92, "PBEsol": 2.79, "RPBE": 2.87, "optB86b-vdW": 2.76}, {"member": "Ga", "r²SCAN": 3.27, "PBEsol": 3.11, "RPBE": 3.14, "optB86b-vdW": 3.09}, {"member": "Ge", "r²SCAN": 3.31, "PBEsol": 3.16, "RPBE": 3.12, "optB86b-vdW": 3.14}, {"member": "Y", "r²SCAN": 3.28, "PBEsol": 3.4, "RPBE": 3.12, "optB86b-vdW": 3.25}, {"member": "Zr", "r²SCAN": 3.12, "PBEsol": 3.22, "RPBE": 3.08, "optB86b-vdW": 3.06}, {"member": "Nb", "r²SCAN": 3.07, "PBEsol": 3.14, "RPBE": 3.03, "optB86b-vdW": 3.03}, {"member": "Mo", "r²SCAN": 2.79, "PBEsol": 2.85, "RPBE": 2.79, "optB86b-vdW": 2.74}, {"member": "Ru", "r²SCAN": 3.02, "PBEsol": 2.98, "RPBE": 2.94, "optB86b-vdW": 2.88}, {"member": "Rh", "r²SCAN": 3.06, "PBEsol": 3.03, "RPBE": 2.99, "optB86b-vdW": 2.92}, {"member": "Pd", "r²SCAN": 3.03, "PBEsol": 3.03, "RPBE": 3.0, "optB86b-vdW": 2.94}, {"member": "Ag", "r²SCAN": 3.26, "PBEsol": 3.25, "RPBE": 3.24, "optB86b-vdW": 3.16}, {"member": "Cd", "r²SCAN": 3.36, "PBEsol": 3.52, "RPBE": 3.33, "optB86b-vdW": 3.37}, {"member": "In", "note": "Its own record lists a doubt.", "r²SCAN": 3.63, "PBEsol": 3.74, "RPBE": 3.6, "optB86b-vdW": 3.63}, {"member": "Sn", "note": "Its own record lists a doubt.", "r²SCAN": 3.72, "PBEsol": 3.82, "RPBE": 3.67, "optB86b-vdW": 3.75}, {"member": "Sb", "note": "Its own record lists a doubt.", "r²SCAN": 3.77, "PBEsol": 3.88, "RPBE": 3.65, "optB86b-vdW": 3.8}, {"member": "La", "r²SCAN": 4.47, "PBEsol": 4.5, "RPBE": 4.16, "optB86b-vdW": 4.3}, {"member": "Hf", "r²SCAN": 3.06, "PBEsol": 3.18, "RPBE": 3.04, "optB86b-vdW": 3.02}, {"member": "Ta", "r²SCAN": 3.07, "PBEsol": 3.13, "RPBE": 3.07, "optB86b-vdW": 3.01}, {"member": "W (the host's own)", "r²SCAN": 2.68, "PBEsol": 2.75, "RPBE": 2.69, "optB86b-vdW": 2.64}, {"member": "Re", "r²SCAN": 2.77, "PBEsol": 2.79, "RPBE": 2.75, "optB86b-vdW": 2.69}, {"member": "Os", "r²SCAN": 2.93, "PBEsol": 2.91, "RPBE": 2.88, "optB86b-vdW": 2.81}, {"member": "Ir", "r²SCAN": 2.98, "PBEsol": 2.94, "RPBE": 2.89, "optB86b-vdW": 2.84}, {"member": "Pt", "r²SCAN": 2.89, "PBEsol": 2.96, "RPBE": 2.89, "optB86b-vdW": 2.86}, {"member": "Au", "r²SCAN": 3.39, "PBEsol": 3.23, "RPBE": 3.29, "optB86b-vdW": 3.16}, {"member": "Bi", "note": "Its own record lists a doubt.", "r²SCAN": 4.33, "PBEsol": 4.44, "RPBE": 4.14, "optB86b-vdW": 4.27}], "agreement": {"margin": 0.05, "PBEsol against r²SCAN": {"on_each_member's_sign": {"agree": 42, "disagree": 0}, "on_each_pair's_order": {"agree": 728, "disagree": 16, "too_close_to_tell": 117}, "mean_difference": 0.0264, "mean_absolute_difference_as_percent_of_the_mean_size": 2.5, "mean_absolute_difference_in_changes_between_members_as_percent_of_their_mean_size": 20.3}, "RPBE against r²SCAN": {"on_each_member's_sign": {"agree": 42, "disagree": 0}, "on_each_pair's_order": {"agree": 758, "disagree": 5, "too_close_to_tell": 98}, "mean_difference": -0.0707, "mean_absolute_difference_as_percent_of_the_mean_size": 2.3, "mean_absolute_difference_in_changes_between_members_as_percent_of_their_mean_size": 15.5}, "optB86b-vdW against r²SCAN": {"on_each_member's_sign": {"agree": 42, "disagree": 0}, "on_each_pair's_order": {"agree": 756, "disagree": 4, "too_close_to_tell": 101}, "mean_difference": -0.0905, "mean_absolute_difference_as_percent_of_the_mean_size": 3.0, "mean_absolute_difference_in_changes_between_members_as_percent_of_their_mean_size": 14.8}}}, {"quantity": "the activation energy at a fixed concentration of vacancies, in eV", "methods_and_checks": ["Calculated in the DFT code at 0 K, at r²SCAN's structures, which began from a learned potential's search. The other methods are single points. In compounds, activation energies were on average 51% off the measured ones, and 9 of 10 were too high. That misses our mark for the values."], "members": [{"member": "Li", "r²SCAN": 3.02, "PBEsol": 3.0, "RPBE": 2.99, "optB86b-vdW": 2.9}, {"member": "Be", "r²SCAN": 2.4, "PBEsol": 2.4, "RPBE": 2.33, "optB86b-vdW": 2.3}, {"member": "Na", "r²SCAN": 3.16, "PBEsol": 3.27, "RPBE": 3.12, "optB86b-vdW": 3.1}, {"member": "Mg", "r²SCAN": 3.11, "PBEsol": 3.17, "RPBE": 3.13, "optB86b-vdW": 3.03}, {"member": "Al", "r²SCAN": 2.66, "PBEsol": 2.69, "RPBE": 2.64, "optB86b-vdW": 2.58}, {"member": "Si", "r²SCAN": 1.75, "PBEsol": 1.98, "RPBE": 1.72, "optB86b-vdW": 1.78}, {"member": "K", "r²SCAN": 2.55, "PBEsol": 2.78, "RPBE": 2.53, "optB86b-vdW": 2.6}, {"member": "Ca", "r²SCAN": 2.95, "PBEsol": 3.13, "RPBE": 2.92, "optB86b-vdW": 2.96}, {"member": "Sc", "r²SCAN": 3.11, "PBEsol": 3.21, "RPBE": 3.07, "optB86b-vdW": 3.04}, {"member": "Ti", "r²SCAN": 3.02, "PBEsol": 3.05, "RPBE": 3.01, "optB86b-vdW": 2.94}, {"member": "V", "r²SCAN": 2.58, "PBEsol": 2.63, "RPBE": 2.57, "optB86b-vdW": 2.54}, {"member": "Cr", "r²SCAN": 2.61, "PBEsol": 2.34, "RPBE": 2.38, "optB86b-vdW": 2.28}, {"member": "Mn", "note": "Its own record lists a doubt.", "r²SCAN": 2.69, "PBEsol": 2.47, "RPBE": 2.52, "optB86b-vdW": 2.42}, {"member": "Fe", "r²SCAN": 2.5, "PBEsol": 2.49, "RPBE": 2.42, "optB86b-vdW": 2.36}, {"member": "Co", "note": "Its own record lists a doubt.", "r²SCAN": 2.47, "PBEsol": 2.46, "RPBE": 2.42, "optB86b-vdW": 2.37}, {"member": "Ni", "r²SCAN": 2.53, "PBEsol": 2.55, "RPBE": 2.53, "optB86b-vdW": 2.47}, {"member": "Cu", "r²SCAN": 2.69, "PBEsol": 2.66, "RPBE": 2.66, "optB86b-vdW": 2.59}, {"member": "Zn", "r²SCAN": 2.72, "PBEsol": 2.7, "RPBE": 2.71, "optB86b-vdW": 2.62}, {"member": "Ga", "r²SCAN": 2.44, "PBEsol": 2.45, "RPBE": 2.41, "optB86b-vdW": 2.37}, {"member": "Ge", "r²SCAN": 1.78, "PBEsol": 1.87, "RPBE": 1.79, "optB86b-vdW": 1.81}, {"member": "Y", "r²SCAN": 2.84, "PBEsol": 3.04, "RPBE": 2.85, "optB86b-vdW": 2.88}, {"member": "Zr", "r²SCAN": 3.02, "PBEsol": 3.14, "RPBE": 2.99, "optB86b-vdW": 2.98}, {"member": "Nb", "r²SCAN": 3.02, "PBEsol": 3.11, "RPBE": 3.0, "optB86b-vdW": 2.99}, {"member": "Mo", "r²SCAN": 2.72, "PBEsol": 2.78, "RPBE": 2.72, "optB86b-vdW": 2.67}, {"member": "Ru", "r²SCAN": 2.6, "PBEsol": 2.6, "RPBE": 2.57, "optB86b-vdW": 2.52}, {"member": "Rh", "r²SCAN": 2.66, "PBEsol": 2.65, "RPBE": 2.63, "optB86b-vdW": 2.57}, {"member": "Pd", "r²SCAN": 2.76, "PBEsol": 2.76, "RPBE": 2.74, "optB86b-vdW": 2.67}, {"member": "Ag", "r²SCAN": 2.87, "PBEsol": 2.87, "RPBE": 2.86, "optB86b-vdW": 2.77}, {"member": "Cd", "r²SCAN": 2.89, "PBEsol": 3.04, "RPBE": 2.86, "optB86b-vdW": 2.87}, {"member": "In", "note": "Its own record lists a doubt.", "r²SCAN": 2.73, "PBEsol": 2.88, "RPBE": 2.71, "optB86b-vdW": 2.71}, {"member": "Sn", "note": "Its own record lists a doubt.", "r²SCAN": 2.29, "PBEsol": 2.43, "RPBE": 2.29, "optB86b-vdW": 2.29}, {"member": "Sb", "note": "Its own record lists a doubt.", "r²SCAN": 1.61, "PBEsol": 1.8, "RPBE": 1.71, "optB86b-vdW": 1.66}, {"member": "La", "r²SCAN": 1.97, "PBEsol": 2.12, "RPBE": 2.02, "optB86b-vdW": 1.98}, {"member": "Hf", "r²SCAN": 2.96, "PBEsol": 3.1, "RPBE": 2.95, "optB86b-vdW": 2.94}, {"member": "Ta", "r²SCAN": 3.02, "PBEsol": 3.09, "RPBE": 3.02, "optB86b-vdW": 2.97}, {"member": "Re", "r²SCAN": 2.5, "PBEsol": 2.55, "RPBE": 2.51, "optB86b-vdW": 2.45}, {"member": "Os", "r²SCAN": 2.48, "PBEsol": 2.52, "RPBE": 2.5, "optB86b-vdW": 2.43}, {"member": "Ir", "r²SCAN": 2.5, "PBEsol": 2.49, "RPBE": 2.47, "optB86b-vdW": 2.42}, {"member": "Pt", "r²SCAN": 2.58, "PBEsol": 2.62, "RPBE": 2.59, "optB86b-vdW": 2.54}, {"member": "Au", "r²SCAN": 2.68, "PBEsol": 2.68, "RPBE": 2.67, "optB86b-vdW": 2.59}, {"member": "Bi", "note": "Its own record lists a doubt.", "r²SCAN": 1.86, "PBEsol": 2.09, "RPBE": 1.98, "optB86b-vdW": 1.94}], "agreement": {"margin": 0.05, "PBEsol against r²SCAN": {"on_each_member's_sign": {"agree": 41, "disagree": 0}, "on_each_pair's_order": {"agree": 679, "disagree": 24, "too_close_to_tell": 117}, "mean_difference": 0.0576, "mean_absolute_difference_as_percent_of_the_mean_size": 3.3, "mean_absolute_difference_in_changes_between_members_as_percent_of_their_mean_size": 27.2}, "RPBE against r²SCAN": {"on_each_member's_sign": {"agree": 41, "disagree": 0}, "on_each_pair's_order": {"agree": 714, "disagree": 6, "too_close_to_tell": 100}, "mean_difference": -0.0193, "mean_absolute_difference_as_percent_of_the_mean_size": 1.4, "mean_absolute_difference_in_changes_between_members_as_percent_of_their_mean_size": 12.5}, "optB86b-vdW against r²SCAN": {"on_each_member's_sign": {"agree": 41, "disagree": 0}, "on_each_pair's_order": {"agree": 687, "disagree": 13, "too_close_to_tell": 120}, "mean_difference": -0.0585, "mean_absolute_difference_as_percent_of_the_mean_size": 2.8, "mean_absolute_difference_in_changes_between_members_as_percent_of_their_mean_size": 18.9}}}, {"quantity": "the binding energy of the lowest pair of the guest and a vacancy, positive where they attract, in eV", "methods_and_checks": ["Calculated in the DFT code at 0 K, at r²SCAN's structures, which began from a learned potential's search. The other methods are single points. In compounds, activation energies were on average 51% off the measured ones, and 9 of 10 were too high. That misses our mark for the values."], "members": [{"member": "Li", "r²SCAN": 0.19, "PBEsol": 0.18, "RPBE": 0.16, "optB86b-vdW": 0.16}, {"member": "Be", "r²SCAN": 0.15, "PBEsol": 0.13, "RPBE": 0.11, "optB86b-vdW": 0.1}, {"member": "Na", "r²SCAN": 0.42, "PBEsol": 0.43, "RPBE": 0.42, "optB86b-vdW": 0.41}, {"member": "Mg", "r²SCAN": 0.08, "PBEsol": 0.06, "RPBE": 0.06, "optB86b-vdW": 0.06}, {"member": "Al", "r²SCAN": 0.07, "PBEsol": 0.06, "RPBE": 0.06, "optB86b-vdW": 0.06}, {"member": "Si", "r²SCAN": 1.11, "PBEsol": 0.9, "RPBE": 0.99, "optB86b-vdW": 0.97}, {"member": "K", "r²SCAN": 2.09, "PBEsol": 1.99, "RPBE": 1.89, "optB86b-vdW": 1.95}, {"member": "Ca", "r²SCAN": 0.61, "PBEsol": 0.54, "RPBE": 0.5, "optB86b-vdW": 0.55}, {"member": "Sc", "r²SCAN": 0.09, "PBEsol": 0.06, "RPBE": 0.07, "optB86b-vdW": 0.06}, {"member": "Ti", "r²SCAN": 0.04, "PBEsol": 0.02, "RPBE": 0.03, "optB86b-vdW": 0.02}, {"member": "V", "r²SCAN": -0.01, "PBEsol": -0.02, "RPBE": -0.02, "optB86b-vdW": -0.02}, {"member": "Cr", "r²SCAN": 0.08, "PBEsol": 0.17, "RPBE": 0.12, "optB86b-vdW": 0.14}, {"member": "Mn", "note": "Its own record lists a doubt.", "r²SCAN": 0.05, "PBEsol": 0.17, "RPBE": 0.11, "optB86b-vdW": 0.14}, {"member": "Fe", "r²SCAN": 0.15, "PBEsol": 0.32, "RPBE": 0.23, "optB86b-vdW": 0.27}, {"member": "Co", "note": "Its own record lists a doubt.", "r²SCAN": 0.3, "PBEsol": 0.44, "RPBE": 0.39, "optB86b-vdW": 0.38}, {"member": "Ni", "r²SCAN": 0.27, "PBEsol": 0.26, "RPBE": 0.24, "optB86b-vdW": 0.21}, {"member": "Cu", "r²SCAN": 0.1, "PBEsol": 0.12, "RPBE": 0.1, "optB86b-vdW": 0.09}, {"member": "Zn", "r²SCAN": 0.19, "PBEsol": 0.09, "RPBE": 0.16, "optB86b-vdW": 0.14}, {"member": "Ga", "r²SCAN": 0.82, "PBEsol": 0.65, "RPBE": 0.73, "optB86b-vdW": 0.72}, {"member": "Ge", "r²SCAN": 1.53, "PBEsol": 1.29, "RPBE": 1.33, "optB86b-vdW": 1.33}, {"member": "Y", "r²SCAN": 0.44, "PBEsol": 0.36, "RPBE": 0.27, "optB86b-vdW": 0.38}, {"member": "Zr", "r²SCAN": 0.1, "PBEsol": 0.08, "RPBE": 0.08, "optB86b-vdW": 0.08}, {"member": "Nb", "r²SCAN": 0.04, "PBEsol": 0.03, "RPBE": 0.03, "optB86b-vdW": 0.03}, {"member": "Mo", "r²SCAN": 0.07, "PBEsol": 0.07, "RPBE": 0.07, "optB86b-vdW": 0.06}, {"member": "Ru", "r²SCAN": 0.42, "PBEsol": 0.38, "RPBE": 0.37, "optB86b-vdW": 0.37}, {"member": "Rh", "r²SCAN": 0.4, "PBEsol": 0.39, "RPBE": 0.36, "optB86b-vdW": 0.35}, {"member": "Pd", "r²SCAN": 0.27, "PBEsol": 0.28, "RPBE": 0.25, "optB86b-vdW": 0.27}, {"member": "Ag", "r²SCAN": 0.39, "PBEsol": 0.38, "RPBE": 0.38, "optB86b-vdW": 0.39}, {"member": "Cd", "r²SCAN": 0.47, "PBEsol": 0.48, "RPBE": 0.47, "optB86b-vdW": 0.51}, {"member": "In", "note": "Its own record lists a doubt.", "r²SCAN": 0.89, "PBEsol": 0.86, "RPBE": 0.89, "optB86b-vdW": 0.92}, {"member": "Sn", "note": "Its own record lists a doubt.", "r²SCAN": 1.44, "PBEsol": 1.38, "RPBE": 1.38, "optB86b-vdW": 1.46}, {"member": "Sb", "note": "Its own record lists a doubt.", "r²SCAN": 2.15, "PBEsol": 2.08, "RPBE": 1.95, "optB86b-vdW": 2.14}, {"member": "La", "r²SCAN": 2.51, "PBEsol": 2.38, "RPBE": 2.13, "optB86b-vdW": 2.32}, {"member": "Hf", "r²SCAN": 0.1, "PBEsol": 0.08, "RPBE": 0.09, "optB86b-vdW": 0.08}, {"member": "Ta", "r²SCAN": 0.05, "PBEsol": 0.04, "RPBE": 0.05, "optB86b-vdW": 0.04}, {"member": "Re", "r²SCAN": 0.27, "PBEsol": 0.24, "RPBE": 0.24, "optB86b-vdW": 0.23}, {"member": "Os", "r²SCAN": 0.44, "PBEsol": 0.39, "RPBE": 0.39, "optB86b-vdW": 0.38}, {"member": "Ir", "r²SCAN": 0.48, "PBEsol": 0.45, "RPBE": 0.43, "optB86b-vdW": 0.42}, {"member": "Pt", "r²SCAN": 0.31, "PBEsol": 0.34, "RPBE": 0.3, "optB86b-vdW": 0.32}, {"member": "Au", "r²SCAN": 0.71, "PBEsol": 0.55, "RPBE": 0.62, "optB86b-vdW": 0.57}, {"member": "Bi", "note": "Its own record lists a doubt.", "r²SCAN": 2.47, "PBEsol": 2.36, "RPBE": 2.16, "optB86b-vdW": 2.33}], "agreement": {"margin": 0.05, "PBEsol against r²SCAN": {"on_each_member's_sign": {"agree": 36, "disagree": 0, "too_close_to_tell": 5}, "on_each_pair's_order": {"agree": 675, "disagree": 8, "too_close_to_tell": 137}, "mean_difference": -0.0315, "mean_absolute_difference_as_percent_of_the_mean_size": 10.9, "mean_absolute_difference_in_changes_between_members_as_percent_of_their_mean_size": 13.1}, "RPBE against r²SCAN": {"on_each_member's_sign": {"agree": 36, "disagree": 0, "too_close_to_tell": 5}, "on_each_pair's_order": {"agree": 682, "disagree": 1, "too_close_to_tell": 137}, "mean_difference": -0.0527, "mean_absolute_difference_as_percent_of_the_mean_size": 11.9, "mean_absolute_difference_in_changes_between_members_as_percent_of_their_mean_size": 14.1}, "optB86b-vdW against r²SCAN": {"on_each_member's_sign": {"agree": 36, "disagree": 0, "too_close_to_tell": 5}, "on_each_pair's_order": {"agree": 679, "disagree": 2, "too_close_to_tell": 139}, "mean_difference": -0.0332, "mean_absolute_difference_as_percent_of_the_mean_size": 9.9, "mean_absolute_difference_in_changes_between_members_as_percent_of_their_mean_size": 11.3}}}]}